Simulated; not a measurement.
{"formula": "LaAl", "space_group": "Cmcm", "property": "relaxed structure and ground state", "method": {"name": "vdW-DF2", "program": "VASP 6.6.1", "in_general": "The crystal is relaxed with density functional theory in VASP, a plane-wave PAW code, using vdW-DF2, a nonlocal van der Waals functional, with spin. DFT starts from a learned potential's guess (PET-MAD or PET-OMat) where that lies near the starting structure, and from the starting structure too where the guess goes far. A few collinear magnetic orders are tried wherever a moment survives, and the relaxation keeps the starting symmetry unless such an order lowers it. All this is at 0 K, for perfectly ordered crystals, without zero-point energy, spin–orbit coupling or a Hubbard U. VASP gives the energies, forces and stresses, and our own optimiser moves the atoms and the cell, with the stress corrected for the finite cutoff."}, "structure": {"cell": {"a": 9.681, "b": 7.881, "c": 5.935}, "sites": [["La", "8g", 0.179, 0.3379, 0.25], ["Al", "4a", 0, 0, 0], ["Al", "4c", 0, 0.699, 0.25]], "relaxed_in": "vdW-DF2", "starting_structure": "a calculated one from the Materials Project", "before_relaxation": {"space_group": "Cmcm", "cell": {"a": 9.471, "b": 7.795, "c": 5.742}, "sites": [["La", "8g", 0.1774, 0.3357, 0.25], ["Al", "4a", 0, 0, 0], ["Al", "4c", 0, 0.6983, 0.25]]}}, "values": {"volume_Å3_per_atom": 28.3, "density_g_per_cm3": 4.87, "formation_energy_eV_per_atom": -0.424, "band_gap_eV": 0.0, "magnetic_order": "none"}, "notes_on_the_results": {"notes": ["Relaxed LaAl: space group Cmcm, 8 atoms in the primitive cell, 28.30 Å³ per atom, 4.87 g/cm³", "Neighbours: La has 8 Al at 3.29 to 3.67 Å and 5 La (1 at 3.47, 2 at 3.55 and 2 at 3.92 Å). Al1 has 4 Al (2 at 2.80 and 2 at 2.97 Å) and 8 La (4 at 3.51 and 4 at 3.67 Å) [icosahedron]. Al2 has 2 Al at 2.80 Å (64° apart) and 8 La (2 at 3.29, 2 at 3.33 and 4 at 3.45 Å).", "Formation energy: −0.424 eV per atom, from double hcp La (space group P6_3/mmc) and fcc Al (space group Fm-3m).", "Magnetism: no moments. No lower state came from starting with parallel spins.", "Band gap (vdW-DF2): none, so it is a metal. The density of states at the Fermi level, averaged over about 0.1 eV, is 0.50 per eV per atom."]}, "run_times": {"this_calculation": ["VASP, vdW-DF2 single point, 4 runs (8 atoms): from 38 s (3×3×3 k-mesh, spin-polarised, light settings) to 93 s (200 k-points) on 16 vCPUs, summing to 4.1 min.", "The learned potential PET-OMat, finite-difference Hessian to precondition DFT's relaxation (8 atoms): 12 s on 4 vCPUs (AMD EPYC).", "VASP, vdW-DF2 relaxation (8 atoms, 96 k-points, 6 steps): 5.0 min on 16 vCPUs (AMD EPYC).", "VASP, vdW-DF2 single point with band energies (8 atoms, 200 k-points, bands at 118 k-points): 3.1 min on 16 vCPUs (AMD EPYC).", "Together these used 3.3 vCPU-hours."]}}